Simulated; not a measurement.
{"formula": "RbLiCrO4", "space_group": "P6_3", "property": "infrared spectrum", "method": {"name": "r²SCAN, from the harmonic vibrations at Γ and the Born charges", "program": "dft", "known_error": "In our tests of r²SCAN on 200 measured infrared and Raman lines of 41 crystals, half of the frequencies were within 1.6% and nine in ten within 7%, soft ones worst, but no intensity was compared with a measurement."}, "notes": ["By symmetry, the optical modes are 7E2, seen in Raman spectra alone; 6A + 6E1, seen in both Raman and infrared spectra; and 7B, seen in neither.", "Only a few kinds of bond are examined in naming a mode's motion, so it may also stretch others.", "The lines are at their harmonic, transverse frequencies. Stability away from Γ wasn't calculated. Intensities are areas, averaged over directions and for a mole of the formula as it's written. A relative one has the largest as 100, and is null where symmetry forbids the line. Brackets give the direction of the field that is absorbed. Only the main shares of the kinetic energy are given.", "The remaining notes are on the crystal's structure and ground state.", "In a chromate or an alkali metal's vanadate, the gap in r²SCAN can be too wide, as four were by 15 to 23% in our tests."], "values": {"infrared_active_lines": 12, "strongest_line_cm-1": 918, "its_intensity_km_per_mol": 1538, "total_intensity_km_per_mol": 3369, "highest_polar_longitudinal_frequency_cm-1": 993, "lines": [{"frequency_cm-1": 58, "symmetry": "E2", "relative_intensity": null, "raman_active": true, "kinetic_energy": "O 57%, Cr 24%, Rb 16%"}, {"frequency_cm-1": 72, "symmetry": "E2", "relative_intensity": null, "raman_active": true, "kinetic_energy": "Rb 82%"}, {"frequency_cm-1": 73, "symmetry": "E1 (⊥ c)", "relative_intensity": 0, "raman_active": true, "kinetic_energy": "O 84%", "motion": "turns CrO₄ groups"}, {"frequency_cm-1": 94, "symmetry": "B", "relative_intensity": null, "raman_active": false, "kinetic_energy": "Rb 96%"}, {"frequency_cm-1": 98, "symmetry": "A (∥ c)", "relative_intensity": 2, "raman_active": true, "kinetic_energy": "Rb 58%, O 23%, Cr 17%"}, {"frequency_cm-1": 98, "symmetry": "E1 (⊥ c)", "relative_intensity": 4, "raman_active": true, "kinetic_energy": "Rb 47%, O 38%"}, {"frequency_cm-1": 124, "symmetry": "E2", "relative_intensity": null, "raman_active": true, "kinetic_energy": "O 85%", "motion": "turns CrO₄ groups"}, {"frequency_cm-1": 147, "symmetry": "B", "relative_intensity": null, "raman_active": false, "kinetic_energy": "O 53%, Cr 44%", "motion": "shifts CrO₄ groups"}, {"frequency_cm-1": 208, "symmetry": "B", "relative_intensity": null, "raman_active": false, "kinetic_energy": "O 95%", "motion": "turns CrO₄ groups"}, {"frequency_cm-1": 210, "symmetry": "A (∥ c)", "relative_intensity": 0, "raman_active": true, "kinetic_energy": "O 98%", "motion": "turns CrO₄ groups"}, {"frequency_cm-1": 339, "symmetry": "E2", "relative_intensity": null, "raman_active": true, "kinetic_energy": "O 79%, Li 20%", "motion": "bends CrO₄ groups"}, {"frequency_cm-1": 352, "symmetry": "E1 (⊥ c)", "relative_intensity": 8, "raman_active": true, "kinetic_energy": "O 77%, Li 21%", "motion": "bends CrO₄ groups"}, {"frequency_cm-1": 368, "symmetry": "B", "relative_intensity": null, "raman_active": false, "kinetic_energy": "O 48%, Li 39%", "motion": "bends CrO₄ groups"}, {"frequency_cm-1": 391, "symmetry": "A (∥ c)", "relative_intensity": 13, "raman_active": true, "kinetic_energy": "O 49%, Li 45%"}, {"frequency_cm-1": 392, "symmetry": "E1 (⊥ c)", "relative_intensity": 6, "raman_active": true, "kinetic_energy": "O 65%, Cr 18%, Li 17%", "motion": "bends CrO₄ groups"}, {"frequency_cm-1": 393, "symmetry": "E2", "relative_intensity": null, "raman_active": true, "kinetic_energy": "O 65%, Cr 17%, Li 17%", "motion": "bends CrO₄ groups"}, {"frequency_cm-1": 416, "symmetry": "A (∥ c)", "relative_intensity": 7, "raman_active": true, "kinetic_energy": "Li 48%, O 33%, Cr 19%"}, {"frequency_cm-1": 463, "symmetry": "B", "relative_intensity": null, "raman_active": false, "kinetic_energy": "Li 58%, O 32%"}, {"frequency_cm-1": 464, "symmetry": "E2", "relative_intensity": null, "raman_active": true, "kinetic_energy": "Li 58%, O 37%"}, {"frequency_cm-1": 464, "symmetry": "E1 (⊥ c)", "relative_intensity": 25, "raman_active": true, "kinetic_energy": "Li 57%, O 38%"}, {"frequency_cm-1": 915, "symmetry": "A (∥ c)", "relative_intensity": 39, "raman_active": true, "kinetic_energy": "O 75%, Cr 25%", "motion": "stretches Cr–O antisymmetrically"}, {"frequency_cm-1": 918, "symmetry": "E1 (⊥ c)", "relative_intensity": 100, "raman_active": true, "kinetic_energy": "O 66%, Cr 34%", "motion": "stretches Cr–O antisymmetrically"}, {"frequency_cm-1": 919, "symmetry": "E2", "relative_intensity": null, "raman_active": true, "kinetic_energy": "O 66%, Cr 34%", "motion": "stretches Cr–O antisymmetrically"}, {"frequency_cm-1": 926, "symmetry": "B", "relative_intensity": null, "raman_active": false, "kinetic_energy": "O 99%", "motion": "stretches Cr–O symmetrically"}, {"frequency_cm-1": 929, "symmetry": "A (∥ c)", "relative_intensity": 14, "raman_active": true, "kinetic_energy": "O 92%", "motion": "stretches Cr–O"}, {"frequency_cm-1": 991, "symmetry": "B", "relative_intensity": null, "raman_active": false, "kinetic_energy": "O 70%, Cr 30%", "motion": "stretches Cr–O antisymmetrically"}]}, "structure": {"cell": {"a": 5.363, "c": 9.194}, "sites": [["Rb", "2a", 0, 0, 0], ["Li", "2b", "1/3", "2/3", 0.1846], ["Cr", "2b", "1/3", "2/3", 0.7965], ["O", "2b", "1/3", "2/3", 0.9751], ["O", "6c", 0.0371, 0.384, 0.7396]], "relaxed_in": "r²SCAN", "starting_structure": "a calculated one from the Materials Project"}, "ground_state": {"method": "r²SCAN", "program": "dft", "energy_above_hull_meV_per_atom": 0, "magnetic_order": "none"}, "notes_on_the_results": {"notes": ["The Born charges, as means over directions and each element's atoms, are 1.26 for Rb, 1.28 for Li, 2.94 for Cr and −1.37 for O. A line's dipole needn't follow from the mean Born charges, since their principal values run from −2.84 to −0.62 for O."]}, "run_times": {"this_property": ["r²SCAN DFPT Γ-point phonons, permittivity and Born charges with their ground state (14 atoms, 75 k-points, further k-points of its own for the field's response): 16 s on 16 vCPUs (AMD EPYC)."]}}